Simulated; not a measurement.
{"formula": "Y6WO12", "space_group": "R-3", "property": "point defect", "of": {"defect": "W on Y's site"}, "method": {"name": "HSE06 supercell at one k-point, with the atoms held where r²SCAN left them after a search in PBEsol, and corrected for its size", "program": "VASP 6.6.1, with our DFT code for the band gap and the permittivities, and pydefect 0.10.1 for the correction", "known_error": "This sort of defect wasn't checked systematically, but donors' levels deeper than 0.1 eV were 0.3 eV from measured ones on average, and anion vacancies' 0.5 eV."}, "notes": ["Charges from +3 to −1 were calculated, in a supercell of 76 atoms whose images lie 9.8 Å apart. There, at one mean-value k-point, away from Γ, VASP relaxed 20 defect structures with PBEsol, and then, with r²SCAN, the best at each charge that the defect held. A relaxation stops, often at its first step in the second functional, once it is predicted to gain under 4 meV more in the first or 8 meV in the second, and that gain is counted. One that runs out of steps may have up to 50 meV left. The size correction (after Kumagai and Oba) uses a static permittivity of 17 to 25 by axis.", "Where W has a partly filled d or f shell, its levels are less sure, since its structures and spins are r²SCAN's, and a hybrid too can misplace such a shell.", "Each charge's spin was chosen in PBEsol, at a k-point that splits degenerate levels, so a higher one may be the true one. Places off the site weren't searched at a charge of +3, and so small an ion may lie lower at one. Only the nearest neighbours are listed, so longer bonds may be left out.", "The remaining notes are on the crystal's structure and ground state.", "In a wide-gap oxide of Ti, V, Nb, Ta, Mo or W, the gap in r²SCAN is typically 0 to 15% below the measured edge of absorption, by our tests."], "caution": "Some of these results are doubtful; see the notes after them.", "values": {"host_band_gap_eV": 4.53, "stable_charges": [3, 2, 1, 0], "transition_levels": [{"charges": "+3/+2", "above_valence_band_eV": 3.17, "below_conduction_band_eV": 1.37}, {"charges": "+2/+1", "above_valence_band_eV": 3.32, "below_conduction_band_eV": 1.21}, {"charges": "+1/0", "above_valence_band_eV": 3.65, "below_conduction_band_eV": 0.88}]}, "structure": {"cell": {"a": 9.762, "c": 9.324}, "sites": [["Y", "18f", 0.0419, 0.2545, 0.6439], ["W", "3a", 0, 0, 0], ["O", "18f", 0.0318, 0.2234, 0.4002], ["O", "18f", 0.0374, 0.1824, 0.8878]], "relaxed_in": "r²SCAN", "starting_structure": "a measured one from the Crystallography Open Database"}, "ground_state": {"method": "r²SCAN", "program": "our DFT code", "energy_above_hull_meV_per_atom": 0, "magnetic_order": "none"}, "notes_on_the_results": {"notes": ["VASP then ran HSE06 on four of the defect's structures and on the perfect cell, with the atoms held. Those are the states that were stable in r²SCAN or might become so, and the hybrid hasn't tested any other charge. The valence-band top is the perfect cell's highest level, moved by r²SCAN's step from its k-point to the true top, and the gap of 4.5 eV is HSE06's by our DFT code. These values leave out spin–orbit coupling, which narrows the ground state's gap by 0.09 eV.", "As the Fermi level rises through the gap, the defect's charge goes from +3 to +2, then +1, then 0. (+3/+2) lies 3.17 eV above the valence-band top and 1.37 eV below the conduction-band bottom. (+2/+1) lies 3.32 eV above the valence-band top and 1.21 eV below the conduction-band bottom. (+1/0) lies 3.65 eV above the valence-band top and 0.88 eV below the conduction-band bottom. No negative state was found to be stable in the gap.", "Counting from the valence-band top, the study from r²SCAN's energies, in the same gap, has (+3/+2) at 3.23 eV; (+2/+1) at 3.39 eV; (+1/0) at 3.80 eV.", "At a charge of +3, it has 6 O at 1.90 to 2.04 Å, where Y had 6 O at 2.18 to 2.42 Å. At a charge of +2, with one unpaired electron and 81% of the atoms' spin on one W, it has 6 O at 1.86 to 2.15 Å, where Y had 6 O at 2.18 to 2.42 Å. At a charge of +1, with two unpaired electrons and 77% of the atoms' spin on one W, it has 5 O at 1.90 to 2.04 Å, where Y had 6 O at 2.18 to 2.42 Å (of which 1 O is now 3.17 Å away), and lies 0.5 Å off the site. At a charge of 0, with three unpaired electrons and 88% of the atoms' spin on two W, it has 5 O at 1.95 to 2.10 Å, where Y had 6 O at 2.18 to 2.42 Å (of which 1 O is now 3.14 Å away), and lies 0.5 Å off the site.", "At a charge of 0, HSE06 leaves a force of 1.0 eV/Å, net of any in the perfect cell, on an atom, so that state might gain up to some tenths of an eV by relaxing.", "The charge +2 is stable by only 0.07 eV, which is within this method's error, so it may not be stable at all. In such a compound of W, HSE06's gap may be too wide as well as too narrow, and the levels' depths err with it."]}, "run_times": {"this_property": ["Our DFT code, r²SCAN single point (19 atoms, 54 k-points): 8 s on 4 vCPUs (Intel Xeon).", "Our DFT code, HSE06 single point with band energies (19 atoms, 3×3×3 k-mesh, bands at 4 k-points): 59 s on 16 vCPUs (AMD EPYC).", "Our DFT code, r²SCAN single point with band energies (19 atoms, 100 k-points, bands at 4 k-points): 12 s on 4 vCPUs (AMD EPYC).", "Our DFT code, r²SCAN DFPT Γ-point phonons, permittivity and Born charges with their ground state (19 atoms, 54 k-points, further k-points of its own for the field's response): 30 s on 16 vCPUs (AMD EPYC).", "pydefect, finite-size charge corrections, 23 runs: 2 to 3 s each on 4 vCPUs (AMD EPYC), summing to 55 s.", "Its runs, timed or not, include those on the perfect crystal, and the semilocal search for the defect's structures."]}}